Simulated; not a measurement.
{"material": "amorphous Si₀.₈Zr₀.₂O₁.₄₅N₀.₃₆ on 4H-SiC", "family": "amorphous insulators on GaN and silicon carbide", "design": {"channel": "4H-SiC", "host": "Si", "guest": "Zr", "share": 0.2, "nitrogen": 0.2}, "what": "one periodic stack of amorphous Si₀.₈Zr₀.₂O₁.₄₅N₀.₃₆ and 4H-SiC(0001), with two interfaces", "formula": "Zr8C120H24N16O66Si151", "method": "Quenched from the melt with the learned potential PET-MAD, and partly relaxed in r²SCAN with the channel's inner planes held. The barriers use this stack's line-up, HSE06 edges for the channel, and dielectric-dependent PBE0 edges for the vibrating glass. The channel is two mirrored halves, whose backs are capped with hydrogen and face each other across a gap.", "check_against_measurements": {"summary": "Barriers for holes were compared with 18 photoemission values from three groups, mostly of simple oxides on GaN. A change of insulator within one group's values was 0.63 eV off, against 1.03 eV for predicting no change, but among the metal oxides alone it was hardly better than predicting no change. Barriers for electrons failed the same check (1.6 eV off, no better than no change), and oxynitrides, the interface's own dipole and the other properties are unchecked.", "properties": {"barrier for holes": {"bar": "missed, with an error in a change of 0.63 eV, where 0.5 was allowed and predicting no change gives 1.03", "least_change_taken_as_resolved": "0.65 eV"}}, "failed": {"barrier for electrons": "an error in a change of 1.63 eV, against a bar of 0.50 and 1.60 for predicting no change"}}, "known_limit": "Against 12 measured cases on GaN and SiC, ten of this method's conduction edges were within about 0.8 eV, as often high as low. MgO's was about 3 eV too low, and that of an oxide of Al and Ti 1.5 eV too high. So a change in the barrier for electrons between insulators was no better than predicting none.", "caveats": ["By our own rule, a cell is partly crystallised if its cations' strongest Bragg peak is over half a perfect crystal's. Glassy ones have 0.15 to 0.4 of it, and some lie between.", "The hybrid's gaps of these glasses can miss those of real films by about 2 eV either way. Silica's is 9.9 eV against a measured 8.9 (Afanas'ev and Stesmans, 2000), and MgO's barriers on GaN are 2.3 eV for holes and 0.1 for electrons, against a measured 1.2 and 2.8 (Supardan and colleagues, 2019)."], "against_photoemission": "This very pair wasn't compared. In the check's SiO₂ on 4H-SiC, the insulator's conduction edge over the channel's valence edge is 0.13 eV above one group's measured value, and the barrier for holes is 0.88 eV above one group's measured value. Nitrogen moves the valence edge, and this design may miss by another amount.", "quench_ps": 13.8, "partly_crystallised": false, "strongest_bragg_peak_of_the_cations": 0.317, "barriers_ev": {"electrons": 1.797, "holes": 1.842}, "r2scan_gap_at_one_k_point_ev": 2.594, "largest_force_left_ev_angstrom": 0.09, "structure_from_learned_potential": {"lattice_angstrom": [[9.228, 5.328, 0.0], [-9.228, 5.328, 0.0], [0.0, 0.0, 45.42]], "sites_fractional": [["Si", 0.9977, 0.4958, 0.6043], ["Si", 0.1649, 0.8315, 0.6025], ["Si", 0.001, 0.9969, 0.6039], ["Si", 0.1647, 0.3314, 0.6013], ["Si", 0.3313, 0.6628, 0.6023], ["Si", 0.3304, 0.1608, 0.6035], ["Si", 0.4957, 0.4957, 0.6021], ["Si", 0.6569, 0.8335, 0.6042], ["Si", 0.4944, 0.9932, 0.6032], ["Si", 0.6607, 0.3299, 0.6069], ["Si", 0.8322, 0.6727, 0.6054], ["Si", 0.8343, 0.1655, 0.603], ["C", 0.163, 0.6626, 0.5901], ["C", 0.3319, 0.9974, 0.5887], ["C", 0.1648, 0.1636, 0.5898], ["C", 0.3311, 0.4972, 0.5879], ["C", 0.4947, 0.8306, 0.588], ["C", 0.4982, 0.3296, 0.5902], ["C", 0.6637, 0.6668, 0.591], ["C", 0.8315, 0.9964, 0.5908], ["C", 0.6643, 0.1649, 0.5916], ["C", 0.8295, 0.5001, 0.5929], ["C", 0.9978, 0.8314, 0.5892], ["C", 0.9976, 0.3318, 0.5883], ["Si", 0.1659, 0.6657, 0.5481], ["Si", 0.3333, 0.9995, 0.5477], ["Si", 0.1662, 0.1657, 0.5479], ["Si", 0.333, 0.4998, 0.5471], ["Si", 0.499, 0.8329, 0.5474], ["Si", 0.5, 0.3324, 0.5483], ["Si", 0.6664, 0.6671, 0.5485], ["Si", 0.833, 0.9992, 0.5484], ["Si", 0.6661, 0.1668, 0.5487], ["Si", 0.8324, 0.5001, 0.5492], ["Si", 0.9993, 0.8329, 0.5479], ["Si", 0.9997, 0.3334, 0.5474], ["C", 0.1667, 0.5, 0.5342], ["C", 0.3333, 0.8333, 0.5342], ["C", 0.1667, 1.0, 0.5342], ["C", 0.3333, 0.3333, 0.5342], ["C", 0.5, 0.6667, 0.5342], ["C", 0.5, 0.1667, 0.5342], ["C", 0.6667, 0.5, 0.5342], ["C", 0.8333, 0.8333, 0.5342], ["C", 0.6667, 1.0, 0.5342], ["C", 0.8333, 0.3333, 0.5342], ["C", 0.0, 0.6667, 0.5342], ["C", 0.0, 0.1667, 0.5342], ["Si", 0.1667, 0.5, 0.4925], ["Si", 0.3333, 0.8333, 0.4925], ["Si", 0.1667, 1.0, 0.4925], ["Si", 0.3333, 0.3333, 0.4925], ["Si", 0.5, 0.6667, 0.4925], ["Si", 0.5, 0.1667, 0.4925], ["Si", 0.6667, 0.5, 0.4925], ["Si", 0.8333, 0.8333, 0.4925], ["Si", 0.6667, 1.0, 0.4925], ["Si", 0.8333, 0.3333, 0.4925], ["Si", 0.0, 0.6667, 0.4925], ["Si", 0.0, 0.1667, 0.4925], ["C", 0.1667, 0.6667, 0.4786], ["C", 0.3333, 0.0, 0.4786], ["C", 0.1667, 0.1667, 0.4786], ["C", 0.3333, 0.5, 0.4786], ["C", 0.5, 0.8333, 0.4786], ["C", 0.5, 0.3333, 0.4786], ["C", 0.6667, 0.6667, 0.4786], ["C", 0.8333, 0.0, 0.4786], ["C", 0.6667, 0.1667, 0.4786], ["C", 0.8333, 0.5, 0.4786], ["C", 0.0, 0.8333, 0.4786], ["C", 0.0, 0.3333, 0.4786], ["Si", 0.1667, 0.6667, 0.437], ["Si", 0.3333, 0.0, 0.437], ["Si", 0.1667, 0.1667, 0.437], ["Si", 0.3333, 0.5, 0.437], ["Si", 0.5, 0.8333, 0.437], ["Si", 0.5, 0.3333, 0.437], ["Si", 0.6667, 0.6667, 0.437], ["Si", 0.8333, 0.0, 0.437], ["Si", 0.6667, 0.1667, 0.437], ["Si", 0.8333, 0.5, 0.437], ["Si", 0.0, 0.8333, 0.437], ["Si", 0.0, 0.3333, 0.437], ["C", 1.0, 0.5, 0.4233], ["C", 0.1667, 0.8333, 0.4233], ["C", 0.0, 0.0, 0.4233], ["C", 0.1667, 0.3333, 0.4233], ["C", 0.3333, 0.6667, 0.4233], ["C", 0.3333, 0.1667, 0.4233], ["C", 0.5, 0.5, 0.4233], ["C", 0.6667, 0.8333, 0.4233], ["C", 0.5, 1.0, 0.4233], ["C", 0.6667, 0.3333, 0.4233], ["C", 0.8333, 0.6667, 0.4233], ["C", 0.8333, 0.1667, 0.4233], ["Si", 1.0, 0.5, 0.3816], ["Si", 0.1667, 0.8333, 0.3816], ["Si", 0.0, 0.0, 0.3816], ["Si", 0.1667, 0.3333, 0.3816], ["Si", 0.3333, 0.6667, 0.3816], ["Si", 0.3333, 0.1667, 0.3816], ["Si", 0.5, 0.5, 0.3816], ["Si", 0.6667, 0.8333, 0.3816], ["Si", 0.5, 1.0, 0.3816], ["Si", 0.6667, 0.3333, 0.3816], ["Si", 0.8333, 0.6667, 0.3816], ["Si", 0.8333, 0.1667, 0.3816], ["C", 0.1667, 0.6667, 0.3677], ["C", 0.3333, 0.0, 0.3677], ["C", 0.1667, 0.1667, 0.3677], ["C", 0.3333, 0.5, 0.3677], ["C", 0.5, 0.8333, 0.3677], ["C", 0.5, 0.3333, 0.3677], ["C", 0.6667, 0.6667, 0.3677], ["C", 0.8333, 0.0, 0.3677], ["C", 0.6667, 0.1667, 0.3677], ["C", 0.8333, 0.5, 0.3677], ["C", 0.0, 0.8333, 0.3677], ["C", 0.0, 0.3333, 0.3677], ["H", 0.1667, 0.6667, 0.3442], ["H", 0.3333, 0.0, 0.3442], ["H", 0.1667, 0.1667, 0.3442], ["H", 0.3333, 0.5, 0.3442], ["H", 0.5, 0.8333, 0.3442], ["H", 0.5, 0.3333, 0.3442], ["H", 0.6667, 0.6667, 0.3442], ["H", 0.8333, 0.0, 0.3442], ["H", 0.6667, 0.1667, 0.3442], ["H", 0.8333, 0.5, 0.3442], ["H", 0.0, 0.8333, 0.3442], ["H", 0.0, 0.3333, 0.3442], ["Si", 0.0014, 0.5091, 0.0027], ["Si", 0.1763, 0.8466, 0.9979], ["Si", 0.9989, 0.0105, 0.9979], ["Si", 0.1636, 0.3415, 0.999], ["Si", 0.3337, 0.6715, 0.9999], ["Si", 0.3389, 0.1721, 0.0005], ["Si", 0.498, 0.5006, 0.001], ["Si", 0.6634, 0.8386, 0.0005], ["Si", 0.5062, 0.006, 0.9988], ["Si", 0.6676, 0.3412, 0.0008], ["Si", 0.8334, 0.6737, 0.9993], ["Si", 0.8366, 0.1787, 0.0018], ["C", 0.1693, 0.6767, 0.0134], ["C", 0.339, 0.006, 0.0139], ["C", 0.1683, 0.1738, 0.0119], ["C", 0.3322, 0.5037, 0.0134], ["C", 0.4991, 0.838, 0.0142], ["C", 0.5012, 0.3378, 0.0156], ["C", 0.6657, 0.6714, 0.0132], ["C", 0.8328, 0.0063, 0.0134], ["C", 0.6678, 0.1731, 0.0138], ["C", 0.8334, 0.5076, 0.0142], ["C", 0.0039, 0.8423, 0.0112], ["C", 0.0023, 0.3412, 0.0159], ["Si", 0.1676, 0.6693, 0.0553], ["Si", 0.3345, 0.0006, 0.0553], ["Si", 0.1668, 0.168, 0.0546], ["Si", 0.3327, 0.5002, 0.0553], ["Si", 0.4996, 0.8342, 0.0555], ["Si", 0.5, 0.3336, 0.0561], ["Si", 0.6664, 0.6673, 0.0553], ["Si", 0.8334, 0.001, 0.0553], ["Si", 0.6662, 0.1674, 0.0555], ["Si", 0.8329, 0.5013, 0.0557], ["Si", 0.0012, 0.8353, 0.0544], ["Si", 0.0007, 0.3344, 0.0564], ["C", 0.1667, 0.5, 0.0692], ["C", 0.3333, 0.8333, 0.0692], ["C", 0.1667, 1.0, 0.0692], ["C", 0.3333, 0.3333, 0.0692], ["C", 0.5, 0.6667, 0.0692], ["C", 0.5, 0.1667, 0.0692], ["C", 0.6667, 0.5, 0.0692], ["C", 0.8333, 0.8333, 0.0692], ["C", 0.6667, 1.0, 0.0692], ["C", 0.8333, 0.3333, 0.0692], ["C", 0.0, 0.6667, 0.0692], ["C", 0.0, 0.1667, 0.0692], ["Si", 0.1667, 0.5, 0.1109], ["Si", 0.3333, 0.8333, 0.1109], ["Si", 0.1667, 1.0, 0.1109], ["Si", 0.3333, 0.3333, 0.1109], ["Si", 0.5, 0.6667, 0.1109], ["Si", 0.5, 0.1667, 0.1109], ["Si", 0.6667, 0.5, 0.1109], ["Si", 0.8333, 0.8333, 0.1109], ["Si", 0.6667, 1.0, 0.1109], ["Si", 0.8333, 0.3333, 0.1109], ["Si", 0.0, 0.6667, 0.1109], ["Si", 0.0, 0.1667, 0.1109], ["C", 0.1667, 0.6667, 0.1248], ["C", 0.3333, 0.0, 0.1248], ["C", 0.1667, 0.1667, 0.1248], ["C", 0.3333, 0.5, 0.1248], ["C", 0.5, 0.8333, 0.1248], ["C", 0.5, 0.3333, 0.1248], ["C", 0.6667, 0.6667, 0.1248], ["C", 0.8333, 0.0, 0.1248], ["C", 0.6667, 0.1667, 0.1248], ["C", 0.8333, 0.5, 0.1248], ["C", 0.0, 0.8333, 0.1248], ["C", 0.0, 0.3333, 0.1248], ["Si", 0.1667, 0.6667, 0.1663], ["Si", 0.3333, 0.0, 0.1663], ["Si", 0.1667, 0.1667, 0.1663], ["Si", 0.3333, 0.5, 0.1663], ["Si", 0.5, 0.8333, 0.1663], ["Si", 0.5, 0.3333, 0.1663], ["Si", 0.6667, 0.6667, 0.1663], ["Si", 0.8333, 0.0, 0.1663], ["Si", 0.6667, 0.1667, 0.1663], ["Si", 0.8333, 0.5, 0.1663], ["Si", 0.0, 0.8333, 0.1663], ["Si", 0.0, 0.3333, 0.1663], ["C", 1.0, 0.5, 0.18], ["C", 0.1667, 0.8333, 0.18], ["C", 0.0, 0.0, 0.18], ["C", 0.1667, 0.3333, 0.18], ["C", 0.3333, 0.6667, 0.18], ["C", 0.3333, 0.1667, 0.18], ["C", 0.5, 0.5, 0.18], ["C", 0.6667, 0.8333, 0.18], ["C", 0.5, 1.0, 0.18], ["C", 0.6667, 0.3333, 0.18], ["C", 0.8333, 0.6667, 0.18], ["C", 0.8333, 0.1667, 0.18], ["Si", 1.0, 0.5, 0.2217], ["Si", 0.1667, 0.8333, 0.2217], ["Si", 0.0, 0.0, 0.2217], ["Si", 0.1667, 0.3333, 0.2217], ["Si", 0.3333, 0.6667, 0.2217], ["Si", 0.3333, 0.1667, 0.2217], ["Si", 0.5, 0.5, 0.2217], ["Si", 0.6667, 0.8333, 0.2217], ["Si", 0.5, 1.0, 0.2217], ["Si", 0.6667, 0.3333, 0.2217], ["Si", 0.8333, 0.6667, 0.2217], ["Si", 0.8333, 0.1667, 0.2217], ["C", 0.1667, 0.6667, 0.2356], ["C", 0.3333, 0.0, 0.2356], ["C", 0.1667, 0.1667, 0.2356], ["C", 0.3333, 0.5, 0.2356], ["C", 0.5, 0.8333, 0.2356], ["C", 0.5, 0.3333, 0.2356], ["C", 0.6667, 0.6667, 0.2356], ["C", 0.8333, 0.0, 0.2356], ["C", 0.6667, 0.1667, 0.2356], ["C", 0.8333, 0.5, 0.2356], ["C", 0.0, 0.8333, 0.2356], ["C", 0.0, 0.3333, 0.2356], ["H", 0.1667, 0.6667, 0.2592], ["H", 0.3333, 0.0, 0.2592], ["H", 0.1667, 0.1667, 0.2592], ["H", 0.3333, 0.5, 0.2592], ["H", 0.5, 0.8333, 0.2592], ["H", 0.5, 0.3333, 0.2592], ["H", 0.6667, 0.6667, 0.2592], ["H", 0.8333, 0.0, 0.2592], ["H", 0.6667, 0.1667, 0.2592], ["H", 0.8333, 0.5, 0.2592], ["H", 0.0, 0.8333, 0.2592], ["H", 0.0, 0.3333, 0.2592], ["Si", 0.6009, 0.4701, 0.7905], ["Si", 0.1138, 0.4248, 0.7569], ["O", 0.7057, 0.1485, 0.7632], ["N", 0.6884, 0.8842, 0.7821], ["O", 0.0616, 0.2589, 0.7445], ["O", 0.9891, 0.0326, 0.9625], ["O", 0.4874, 0.4699, 0.9654], ["O", 0.164, 0.8375, 0.6379], ["O", 0.1328, 0.3506, 0.9629], ["O", 0.9776, 0.8926, 0.7459], ["N", 0.3689, 0.1741, 0.963], ["Si", 0.618, 0.941, 0.9405], ["O", 0.6823, 0.1483, 0.8608], ["Zr", 0.7928, 0.7573, 0.7691], ["N", 0.5258, 0.7684, 0.692], ["O", 0.3308, 0.6643, 0.9644], ["Si", 0.0088, 0.8724, 0.8571], ["O", 0.8633, 0.1844, 0.6388], ["O", 0.0203, 0.8266, 0.6882], ["O", 0.3629, 0.0536, 0.9121], ["O", 0.1807, 0.6434, 0.8221], ["O", 0.6498, 0.8453, 0.9649], ["Si", 0.889, 0.5332, 0.7618], ["O", 0.3417, 0.8326, 0.6795], ["O", 0.967, 0.3817, 0.9175], ["Si", 0.5763, 0.8169, 0.813], ["O", 0.5144, 0.3558, 0.9158], ["Si", 0.3965, 0.3825, 0.8438], ["Zr", 0.5267, 0.5405, 0.715], ["N", 0.5574, 0.5022, 0.8623], ["Zr", 0.1727, 0.2801, 0.707], ["Zr", 0.278, 0.9855, 0.6688], ["Si", 0.1189, 0.7462, 0.8066], ["O", 0.9954, 0.4694, 0.6405], ["O", 0.7317, 0.0051, 0.7249], ["Si", 0.3022, 0.0701, 0.8797], ["O", 0.9949, 0.0169, 0.8527], ["O", 0.8542, 0.3002, 0.8094], ["Si", 0.0198, 0.7948, 0.7251], ["Zr", 0.3383, 0.6535, 0.9214], ["N", 0.4665, 0.1659, 0.6924], ["N", 0.5126, 0.0063, 0.9595], ["O", 0.8467, 0.7347, 0.8626], ["O", 0.9992, 0.5007, 0.9668], ["O", 0.4285, 0.6752, 0.8014], ["O", 0.6432, 0.7827, 0.8421], ["Si", 0.6359, 0.9707, 0.7576], ["O", 0.2613, 0.8811, 0.7904], ["O", 0.8365, 0.7047, 0.6418], ["N", 0.0065, 0.2973, 0.689], ["O", 0.3033, 0.4671, 0.8389], ["Zr", 0.3319, 0.7382, 0.7183], ["N", 0.1677, 0.349, 0.6395], ["Si", 0.5433, 0.0718, 0.8393], ["O", 0.0107, 0.9862, 0.6404], ["Zr", 0.855, 0.254, 0.7212], ["Zr", 0.8827, 0.3004, 0.8522], ["O", 0.2051, 0.1044, 0.7024], ["O", 0.4559, 0.3652, 0.8106], ["O", 0.0832, 0.8328, 0.8312], ["Si", 0.0038, 0.3276, 0.6528], ["O", 0.5812, 0.5463, 0.7602], ["O", 0.7812, 0.0249, 0.9252], ["O", 0.3626, 0.096, 0.7506], ["Si", 0.6162, 0.3142, 0.6788], ["O", 0.2139, 0.8807, 0.9619], ["O", 0.8259, 0.6774, 0.9639], ["N", 0.7087, 0.6271, 0.8086], ["O", 0.9081, 0.6077, 0.9167], ["N", 0.4561, 0.8932, 0.7496], ["N", 0.9756, 0.6674, 0.7849], ["N", 0.9614, 0.4313, 0.75], ["O", 0.6569, 0.3536, 0.9648], ["O", 0.6693, 0.6329, 0.9154], ["O", 0.3885, 0.513, 0.906], ["O", 0.6991, 0.7461, 0.727], ["Si", 0.9868, 0.356, 0.9518], ["O", 0.47, 0.4824, 0.638], ["Si", 0.9296, 0.0143, 0.9287], ["O", 0.1668, 0.6437, 0.9033], ["O", 0.8502, 0.2117, 0.9661], ["Si", 0.5313, 0.501, 0.8995], ["Si", 0.0973, 0.165, 0.8719], ["O", 0.8787, 0.6272, 0.7325], ["Si", 0.7117, 0.2597, 0.79], ["N", 0.1904, 0.8182, 0.7306], ["Si", 0.6983, 0.862, 0.7038], ["Si", 0.6928, 0.6592, 0.8443], ["Si", 0.9944, 0.5369, 0.9018], ["Si", 0.332, 0.4924, 0.6506], ["O", 0.9103, 0.8604, 0.9192], ["N", 0.7108, 0.4051, 0.7752], ["O", 0.2498, 0.5292, 0.7346], ["Si", 0.4736, 0.817, 0.6573], ["O", 0.6162, 0.4621, 0.6907], ["O", 0.1373, 0.933, 0.8822], ["O", 0.6299, 0.8447, 0.6392], ["N", 0.2837, 0.2216, 0.8661], ["O", 0.6467, 0.3239, 0.6432], ["O", 0.0475, 0.2763, 0.8612], ["O", 0.5703, 0.1755, 0.8106], ["Si", 0.8297, 0.6928, 0.9284], ["Si", 0.3613, 0.0221, 0.947], ["O", 0.5083, 0.8434, 0.9146], ["O", 0.3255, 0.1407, 0.639], ["Si", 0.9203, 0.8484, 0.6626], ["O", 0.9304, 0.4869, 0.8692], ["N", 0.3479, 0.6541, 0.6403], ["Si", 0.3673, 0.1756, 0.7199], ["O", 0.5234, 0.9248, 0.8253], ["O", 0.7506, 0.315, 0.6963], ["O", 0.3373, 0.4673, 0.6862], ["O", 0.8296, 0.9054, 0.6816], ["O", 0.3781, 0.3301, 0.7292], ["Si", 0.2712, 0.5605, 0.8143], ["O", 0.1733, 0.4417, 0.7896], ["Si", 0.5069, 0.3386, 0.951], ["O", 0.478, 0.9661, 0.6395], ["O", 0.4007, 0.0483, 0.8558], ["O", 0.0538, 0.1343, 0.9072], ["Si", 0.3152, 0.9276, 0.7573]]}, "structure_after_r2scan": {"lattice_angstrom": [[9.228, 5.328, 0.0], [-9.228, 5.328, 0.0], [0.0, 0.0, 45.42]], "sites_fractional": [["Si", 0.9978, 0.4928, 0.6046], ["Si", 0.1649, 0.8288, 0.6024], ["Si", 0.0006, 0.9938, 0.6039], ["Si", 0.1655, 0.3295, 0.601], ["Si", 0.3317, 0.6601, 0.6023], ["Si", 0.3312, 0.159, 0.6034], ["Si", 0.4965, 0.4936, 0.6019], ["Si", 0.658, 0.8318, 0.604], ["Si", 0.4948, 0.991, 0.603], ["Si", 0.6616, 0.3273, 0.6065], ["Si", 0.8325, 0.6693, 0.6051], ["Si", 0.8349, 0.1631, 0.6029], ["C", 0.1633, 0.6601, 0.5902], ["C", 0.3323, 0.9953, 0.5887], ["C", 0.1648, 0.1612, 0.5898], ["C", 0.332, 0.4953, 0.5876], ["C", 0.4951, 0.8285, 0.588], ["C", 0.4991, 0.3279, 0.5901], ["C", 0.6642, 0.665, 0.5909], ["C", 0.832, 0.9945, 0.5907], ["C", 0.6648, 0.1625, 0.5915], ["C", 0.8302, 0.4975, 0.5929], ["C", 0.998, 0.829, 0.5891], ["C", 0.9979, 0.3298, 0.5882], ["Si", 0.1659, 0.6652, 0.5482], ["Si", 0.3334, 0.9992, 0.5477], ["Si", 0.1661, 0.1652, 0.548], ["Si", 0.3331, 0.4995, 0.5471], ["Si", 0.4989, 0.8324, 0.5474], ["Si", 0.5001, 0.332, 0.5483], ["Si", 0.6665, 0.6668, 0.5485], ["Si", 0.8332, 0.9987, 0.5484], ["Si", 0.6661, 0.1662, 0.5487], ["Si", 0.8326, 0.4997, 0.5492], ["Si", 0.9993, 0.8325, 0.5479], ["Si", 0.9997, 0.3331, 0.5474], ["C", 0.1667, 0.5, 0.5342], ["C", 0.3333, 0.8333, 0.5342], ["C", 0.1667, 1.0, 0.5342], ["C", 0.3333, 0.3333, 0.5342], ["C", 0.5, 0.6667, 0.5342], ["C", 0.5, 0.1667, 0.5342], ["C", 0.6667, 0.5, 0.5342], ["C", 0.8333, 0.8333, 0.5342], ["C", 0.6667, 1.0, 0.5342], ["C", 0.8333, 0.3333, 0.5342], ["C", 0.0, 0.6667, 0.5342], ["C", 0.0, 0.1667, 0.5342], ["Si", 0.1667, 0.5, 0.4925], ["Si", 0.3333, 0.8333, 0.4925], ["Si", 0.1667, 1.0, 0.4925], ["Si", 0.3333, 0.3333, 0.4925], ["Si", 0.5, 0.6667, 0.4925], ["Si", 0.5, 0.1667, 0.4925], ["Si", 0.6667, 0.5, 0.4925], ["Si", 0.8333, 0.8333, 0.4925], ["Si", 0.6667, 1.0, 0.4925], ["Si", 0.8333, 0.3333, 0.4925], ["Si", 0.0, 0.6667, 0.4925], ["Si", 0.0, 0.1667, 0.4925], ["C", 0.1667, 0.6667, 0.4786], ["C", 0.3333, 0.0, 0.4786], ["C", 0.1667, 0.1667, 0.4786], ["C", 0.3333, 0.5, 0.4786], ["C", 0.5, 0.8333, 0.4786], ["C", 0.5, 0.3333, 0.4786], ["C", 0.6667, 0.6667, 0.4786], ["C", 0.8333, 0.0, 0.4786], ["C", 0.6667, 0.1667, 0.4786], ["C", 0.8333, 0.5, 0.4786], ["C", 0.0, 0.8333, 0.4786], ["C", 0.0, 0.3333, 0.4786], ["Si", 0.1667, 0.6667, 0.437], ["Si", 0.3333, 0.0, 0.437], ["Si", 0.1667, 0.1667, 0.437], ["Si", 0.3333, 0.5, 0.437], ["Si", 0.5, 0.8333, 0.437], ["Si", 0.5, 0.3333, 0.437], ["Si", 0.6667, 0.6667, 0.437], ["Si", 0.8333, 0.0, 0.437], ["Si", 0.6667, 0.1667, 0.437], ["Si", 0.8333, 0.5, 0.437], ["Si", 0.0, 0.8333, 0.437], ["Si", 0.0, 0.3333, 0.437], ["C", 1.0, 0.5, 0.4233], ["C", 0.1667, 0.8333, 0.4233], ["C", 0.0, 0.0, 0.4233], ["C", 0.1667, 0.3333, 0.4233], ["C", 0.3333, 0.6667, 0.4233], ["C", 0.3333, 0.1667, 0.4233], ["C", 0.5, 0.5, 0.4233], ["C", 0.6667, 0.8333, 0.4233], ["C", 0.5, 1.0, 0.4233], ["C", 0.6667, 0.3333, 0.4233], ["C", 0.8333, 0.6667, 0.4233], ["C", 0.8333, 0.1667, 0.4233], ["Si", 1.0, 0.5, 0.3816], ["Si", 0.1667, 0.8333, 0.3816], ["Si", 0.0, 0.0, 0.3816], ["Si", 0.1667, 0.3333, 0.3816], ["Si", 0.3333, 0.6667, 0.3816], ["Si", 0.3333, 0.1667, 0.3816], ["Si", 0.5, 0.5, 0.3816], ["Si", 0.6667, 0.8333, 0.3816], ["Si", 0.5, 1.0, 0.3816], ["Si", 0.6667, 0.3333, 0.3816], ["Si", 0.8333, 0.6667, 0.3816], ["Si", 0.8333, 0.1667, 0.3816], ["C", 0.1667, 0.6667, 0.3677], ["C", 0.3333, 0.0, 0.3677], ["C", 0.1667, 0.1667, 0.3677], ["C", 0.3333, 0.5, 0.3677], ["C", 0.5, 0.8333, 0.3677], ["C", 0.5, 0.3333, 0.3677], ["C", 0.6667, 0.6667, 0.3677], ["C", 0.8333, 0.0, 0.3677], ["C", 0.6667, 0.1667, 0.3677], ["C", 0.8333, 0.5, 0.3677], ["C", 0.0, 0.8333, 0.3677], ["C", 0.0, 0.3333, 0.3677], ["H", 0.1667, 0.6667, 0.3442], ["H", 0.3333, 0.0, 0.3442], ["H", 0.1667, 0.1667, 0.3442], ["H", 0.3333, 0.5, 0.3442], ["H", 0.5, 0.8333, 0.3442], ["H", 0.5, 0.3333, 0.3442], ["H", 0.6667, 0.6667, 0.3442], ["H", 0.8333, 0.0, 0.3442], ["H", 0.6667, 0.1667, 0.3442], ["H", 0.8333, 0.5, 0.3442], ["H", 0.0, 0.8333, 0.3442], ["H", 0.0, 0.3333, 0.3442], ["Si", 0.0019, 0.5066, 0.0023], ["Si", 0.1767, 0.844, 0.998], ["Si", 0.9991, 0.0073, 0.9978], ["Si", 0.1643, 0.3388, 0.9992], ["Si", 0.3345, 0.6688, 0.9997], ["Si", 0.339, 0.1692, 0.0004], ["Si", 0.4984, 0.4981, 0.0007], ["Si", 0.6643, 0.836, 0.0005], ["Si", 0.5075, 0.0035, 0.9989], ["Si", 0.6687, 0.3395, 0.0008], ["Si", 0.8347, 0.6713, 0.9992], ["Si", 0.8368, 0.1761, 0.0017], ["C", 0.1698, 0.6742, 0.0131], ["C", 0.3395, 0.0038, 0.014], ["C", 0.1686, 0.1713, 0.0118], ["C", 0.3331, 0.5017, 0.0133], ["C", 0.4998, 0.8355, 0.0141], ["C", 0.5015, 0.3358, 0.0155], ["C", 0.6666, 0.669, 0.0129], ["C", 0.8334, 0.0043, 0.0133], ["C", 0.6685, 0.1715, 0.0138], ["C", 0.8347, 0.5059, 0.0141], ["C", 0.0043, 0.8403, 0.0112], ["C", 0.0027, 0.3391, 0.0157], ["Si", 0.1676, 0.6688, 0.0551], ["Si", 0.3347, 0.0003, 0.0553], ["Si", 0.1669, 0.1676, 0.0546], ["Si", 0.3328, 0.4998, 0.0552], ["Si", 0.4995, 0.8337, 0.0554], ["Si", 0.5, 0.3333, 0.056], ["Si", 0.6664, 0.6668, 0.0551], ["Si", 0.8334, 0.0006, 0.0552], ["Si", 0.6663, 0.1671, 0.0554], ["Si", 0.8331, 0.5009, 0.0556], ["Si", 0.0012, 0.8348, 0.0543], ["Si", 0.0007, 0.3341, 0.0562], ["C", 0.1667, 0.5, 0.0692], ["C", 0.3333, 0.8333, 0.0692], ["C", 0.1667, 1.0, 0.0692], ["C", 0.3333, 0.3333, 0.0692], ["C", 0.5, 0.6667, 0.0692], ["C", 0.5, 0.1667, 0.0692], ["C", 0.6667, 0.5, 0.0692], ["C", 0.8333, 0.8333, 0.0692], ["C", 0.6667, 1.0, 0.0692], ["C", 0.8333, 0.3333, 0.0692], ["C", 0.0, 0.6667, 0.0692], ["C", 0.0, 0.1667, 0.0692], ["Si", 0.1667, 0.5, 0.1109], ["Si", 0.3333, 0.8333, 0.1109], ["Si", 0.1667, 1.0, 0.1109], ["Si", 0.3333, 0.3333, 0.1109], ["Si", 0.5, 0.6667, 0.1109], ["Si", 0.5, 0.1667, 0.1109], ["Si", 0.6667, 0.5, 0.1109], ["Si", 0.8333, 0.8333, 0.1109], ["Si", 0.6667, 1.0, 0.1109], ["Si", 0.8333, 0.3333, 0.1109], ["Si", 0.0, 0.6667, 0.1109], ["Si", 0.0, 0.1667, 0.1109], ["C", 0.1667, 0.6667, 0.1248], ["C", 0.3333, 0.0, 0.1248], ["C", 0.1667, 0.1667, 0.1248], ["C", 0.3333, 0.5, 0.1248], ["C", 0.5, 0.8333, 0.1248], ["C", 0.5, 0.3333, 0.1248], ["C", 0.6667, 0.6667, 0.1248], ["C", 0.8333, 0.0, 0.1248], ["C", 0.6667, 0.1667, 0.1248], ["C", 0.8333, 0.5, 0.1248], ["C", 0.0, 0.8333, 0.1248], ["C", 0.0, 0.3333, 0.1248], ["Si", 0.1667, 0.6667, 0.1663], ["Si", 0.3333, 0.0, 0.1663], ["Si", 0.1667, 0.1667, 0.1663], ["Si", 0.3333, 0.5, 0.1663], ["Si", 0.5, 0.8333, 0.1663], ["Si", 0.5, 0.3333, 0.1663], ["Si", 0.6667, 0.6667, 0.1663], ["Si", 0.8333, 0.0, 0.1663], ["Si", 0.6667, 0.1667, 0.1663], ["Si", 0.8333, 0.5, 0.1663], ["Si", 0.0, 0.8333, 0.1663], ["Si", 0.0, 0.3333, 0.1663], ["C", 1.0, 0.5, 0.18], ["C", 0.1667, 0.8333, 0.18], ["C", 0.0, 0.0, 0.18], ["C", 0.1667, 0.3333, 0.18], ["C", 0.3333, 0.6667, 0.18], ["C", 0.3333, 0.1667, 0.18], ["C", 0.5, 0.5, 0.18], ["C", 0.6667, 0.8333, 0.18], ["C", 0.5, 1.0, 0.18], ["C", 0.6667, 0.3333, 0.18], ["C", 0.8333, 0.6667, 0.18], ["C", 0.8333, 0.1667, 0.18], ["Si", 1.0, 0.5, 0.2217], ["Si", 0.1667, 0.8333, 0.2217], ["Si", 0.0, 0.0, 0.2217], ["Si", 0.1667, 0.3333, 0.2217], ["Si", 0.3333, 0.6667, 0.2217], ["Si", 0.3333, 0.1667, 0.2217], ["Si", 0.5, 0.5, 0.2217], ["Si", 0.6667, 0.8333, 0.2217], ["Si", 0.5, 1.0, 0.2217], ["Si", 0.6667, 0.3333, 0.2217], ["Si", 0.8333, 0.6667, 0.2217], ["Si", 0.8333, 0.1667, 0.2217], ["C", 0.1667, 0.6667, 0.2356], ["C", 0.3333, 0.0, 0.2356], ["C", 0.1667, 0.1667, 0.2356], ["C", 0.3333, 0.5, 0.2356], ["C", 0.5, 0.8333, 0.2356], ["C", 0.5, 0.3333, 0.2356], ["C", 0.6667, 0.6667, 0.2356], ["C", 0.8333, 0.0, 0.2356], ["C", 0.6667, 0.1667, 0.2356], ["C", 0.8333, 0.5, 0.2356], ["C", 0.0, 0.8333, 0.2356], ["C", 0.0, 0.3333, 0.2356], ["H", 0.1667, 0.6667, 0.2592], ["H", 0.3333, 0.0, 0.2592], ["H", 0.1667, 0.1667, 0.2592], ["H", 0.3333, 0.5, 0.2592], ["H", 0.5, 0.8333, 0.2592], ["H", 0.5, 0.3333, 0.2592], ["H", 0.6667, 0.6667, 0.2592], ["H", 0.8333, 0.0, 0.2592], ["H", 0.6667, 0.1667, 0.2592], ["H", 0.8333, 0.5, 0.2592], ["H", 0.0, 0.8333, 0.2592], ["H", 0.0, 0.3333, 0.2592], ["Si", 0.6078, 0.4572, 0.7902], ["Si", 0.1163, 0.4102, 0.7567], ["O", 0.7077, 0.1353, 0.763], ["N", 0.6894, 0.8716, 0.7818], ["O", 0.0648, 0.2445, 0.744], ["O", 0.9906, 0.0261, 0.9623], ["O", 0.4859, 0.4646, 0.965], ["O", 0.1646, 0.8345, 0.6379], ["O", 0.134, 0.3461, 0.9629], ["O", 0.9787, 0.8777, 0.746], ["N", 0.371, 0.1693, 0.9629], ["Si", 0.6205, 0.9364, 0.9405], ["O", 0.6888, 0.1348, 0.8606], ["Zr", 0.7924, 0.7469, 0.7689], ["N", 0.5276, 0.7602, 0.6914], ["O", 0.3327, 0.66, 0.9641], ["Si", 0.0162, 0.8591, 0.857], ["O", 0.8652, 0.1803, 0.6386], ["O", 0.0204, 0.8155, 0.6884], ["O", 0.3673, 0.0452, 0.9123], ["O", 0.191, 0.6304, 0.8231], ["O", 0.6508, 0.84, 0.9648], ["Si", 0.8951, 0.5196, 0.7618], ["O", 0.3463, 0.8284, 0.6796], ["O", 0.9701, 0.3737, 0.9174], ["Si", 0.5787, 0.8023, 0.8129], ["O", 0.516, 0.3475, 0.9157], ["Si", 0.4035, 0.3685, 0.8435], ["Zr", 0.5292, 0.5276, 0.715], ["N", 0.5644, 0.4896, 0.8619], ["Zr", 0.1767, 0.27, 0.7069], ["Zr", 0.2867, 0.983, 0.6678], ["Si", 0.1279, 0.7309, 0.8072], ["O", 0.9959, 0.464, 0.6407], ["O", 0.7333, 0.992, 0.7248], ["Si", 0.3076, 0.0581, 0.8797], ["O", 0.0038, 0.004, 0.8516], ["O", 0.8583, 0.2853, 0.8092], ["Si", 0.0222, 0.7815, 0.7251], ["Zr", 0.3438, 0.6463, 0.9213], ["N", 0.4735, 0.1593, 0.6921], ["N", 0.5145, 0.001, 0.9595], ["O", 0.8531, 0.723, 0.8621], ["O", 0.9995, 0.4954, 0.9665], ["O", 0.4336, 0.6593, 0.8009], ["O", 0.6485, 0.7688, 0.8416], ["Si", 0.6369, 0.9584, 0.7573], ["O", 0.2682, 0.8672, 0.7905], ["O", 0.8387, 0.6983, 0.6415], ["N", 0.0111, 0.2872, 0.6887], ["O", 0.3092, 0.4509, 0.8383], ["Zr", 0.332, 0.7257, 0.7175], ["N", 0.1698, 0.3477, 0.6391], ["Si", 0.548, 0.0571, 0.8395], ["O", 0.0102, 0.9801, 0.6405], ["Zr", 0.8573, 0.2414, 0.7205], ["Zr", 0.8884, 0.2886, 0.8519], ["O", 0.2112, 0.0935, 0.7022], ["O", 0.4637, 0.3519, 0.8104], ["O", 0.0905, 0.8169, 0.8316], ["Si", 0.0057, 0.3223, 0.6528], ["O", 0.5878, 0.5331, 0.7599], ["O", 0.7843, 0.0176, 0.9249], ["O", 0.3659, 0.0829, 0.7504], ["Si", 0.6226, 0.3071, 0.6785], ["O", 0.2156, 0.8771, 0.962], ["O", 0.8308, 0.6721, 0.9636], ["N", 0.7155, 0.6151, 0.808], ["O", 0.9147, 0.6013, 0.9162], ["N", 0.4582, 0.8801, 0.7485], ["N", 0.9874, 0.6482, 0.7853], ["N", 0.9642, 0.416, 0.7489], ["O", 0.6581, 0.3514, 0.9648], ["O", 0.6754, 0.6235, 0.915], ["O", 0.396, 0.5086, 0.9049], ["O", 0.699, 0.7336, 0.7268], ["Si", 0.9881, 0.3506, 0.952], ["O", 0.471, 0.4788, 0.6377], ["Si", 0.9323, 0.006, 0.9284], ["O", 0.1717, 0.6335, 0.9026], ["O", 0.85, 0.2072, 0.9659], ["Si", 0.5372, 0.493, 0.899], ["Si", 0.1029, 0.1518, 0.8713], ["O", 0.8829, 0.6144, 0.7328], ["Si", 0.7151, 0.2454, 0.7901], ["N", 0.1923, 0.8049, 0.7308], ["Si", 0.699, 0.8497, 0.7036], ["Si", 0.6996, 0.6466, 0.8438], ["Si", 0.9988, 0.528, 0.9014], ["Si", 0.3337, 0.4882, 0.6508], ["O", 0.9139, 0.8525, 0.9188], ["N", 0.7162, 0.3914, 0.7752], ["O", 0.252, 0.5142, 0.7343], ["Si", 0.4757, 0.8124, 0.6572], ["O", 0.6227, 0.4547, 0.6903], ["O", 0.1431, 0.9201, 0.8822], ["O", 0.6319, 0.8448, 0.6391], ["N", 0.2896, 0.2084, 0.8657], ["O", 0.6486, 0.3179, 0.6428], ["O", 0.0527, 0.2623, 0.8598], ["O", 0.5738, 0.159, 0.8106], ["Si", 0.8355, 0.6853, 0.9283], ["Si", 0.364, 0.017, 0.9474], ["O", 0.5115, 0.8376, 0.9146], ["O", 0.327, 0.1388, 0.6388], ["Si", 0.9241, 0.8404, 0.6625], ["O", 0.9341, 0.4756, 0.8688], ["N", 0.3505, 0.6502, 0.6403], ["Si", 0.3728, 0.1648, 0.7198], ["O", 0.5251, 0.9086, 0.8257], ["O", 0.7584, 0.3063, 0.6949], ["O", 0.3407, 0.4589, 0.6861], ["O", 0.8303, 0.8937, 0.6815], ["O", 0.3834, 0.3191, 0.7288], ["Si", 0.2769, 0.545, 0.8142], ["O", 0.177, 0.4284, 0.7893], ["Si", 0.5075, 0.3339, 0.951], ["O", 0.476, 0.9615, 0.6394], ["O", 0.4065, 0.0342, 0.8563], ["O", 0.0565, 0.1229, 0.9063], ["Si", 0.3179, 0.9139, 0.7572]]}, "definitions": "The barrier for holes is the channel's valence edge less the insulator's, and that for electrons is the insulator's conduction edge less the channel's. By our own rule, the glass's valence edge passes over one filled level for every 20 anions, which in oxides usually puts it 0.2 to 0.7 eV under the highest, and with nitrogen can put it further. Its conduction edge passes over up to as many empty levels that are spread over fewer than ten atoms.", "run_times": ["r²SCAN and HSE06 on the channel's crystal (8 atoms): 8 s on 16 vCPUs (Intel Xeon).", "melt, quench and vibrations of the glass with PET-MAD, 6 runs (113 atoms): 1,919 to 2,531 s each on 4 vCPUs (AMD EPYC).", "r²SCAN relaxation of the glass in the DFT code, 6 runs (113 atoms): 293 to 877 s each on 16 vCPUs (Intel Xeon).", "levels of the glass in the DFT code, once with HSE06 and twice with dielectric-dependent PBE0, 6 runs (113 atoms): 265 to 465 s each on 16 vCPUs (Intel Xeon).", "melt and quench of the insulator on the channel with PET-MAD, 10 runs (289 atoms): 827 to 1,871 s each on 16 vCPUs (AMD EPYC, Intel Xeon).", "r²SCAN relaxation of the stack in the DFT code, 10 runs (385 atoms): 157 to 227 s each on 16 vCPUs (AMD EPYC, Intel Xeon)."]}